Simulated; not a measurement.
{"formula": "Ca2Sb2O7", "space_group": "Imma", "property": "point defect", "of": {"defect": "Co on Sb's site", "site": ["Sb", "4d", 0.25, 0.25, 0.75]}, "method": {"name": "r²SCAN supercell at one k-point, searched from several starting structures in PBEsol, relaxed in VASP, given its energies by single points in our DFT code, corrected for its size, and set against HSE06's band edges", "program": "VASP 6.6.1 for the supercells' structures, with our DFT code for their energies, our DFT code for the band edges and the permittivity, and pydefect 0.10.1 for the correction", "known_error": "Twenty-nine levels of Ti to Cu, nearly all in tetrahedral semiconductors, were 0.2 eV from measured ones on average, but both in gaps of over 3.5 eV were 0.8 too high; formation energies were 0.5 eV off for Schottky and Frenkel pairs, nearly all in halides, and a like calculation of neutral oxygen vacancies was 0.8 eV off. All those tests but the oxygen vacancies' had VASP's energies for the supercells, and not our DFT code's. The cells weren't relaxed again in our DFT code, which would usually change the energies only slightly. A capture's relaxation and emission peak are more sensitive to that."}, "notes": ["The remaining notes are on the crystal's structure and ground state.", "The gap in r²SCAN is typically 20 to 30% too narrow, by our tests."], "caution": "Some of these results are doubtful; see the notes after them.", "values": {"host_band_gap_eV": 3.78, "stable_charges": [1, 0, -1, -2], "further_charges_may_be_stable": true, "transition_levels": [{"charges": "+1/0", "above_valence_band_eV": 0.85, "below_conduction_band_eV": 2.93}, {"charges": "0/-1", "above_valence_band_eV": 1.27, "below_conduction_band_eV": 2.51}, {"charges": "-1/-2", "above_valence_band_eV": 2.46, "below_conduction_band_eV": 1.33}], "formation_energy_with_fermi_level_at_valence_band_top_eV": {"+3": 1.3, "+2": 1.33, "+1": 1.14, "0": 2.0, "-1": 3.27, "-2": 5.72, "-3": 9.87}, "formation_energy_with_fermi_level_in_mid_gap_eV": 1.37, "growth_for_these_energies": {"favours_the_defect": "most", "chemical_potentials_from_elements_at_0_K_eV": {"Co": -1.85, "Sb": -3.79}, "in_equilibrium_with": ["O₂ gas at 1000 K and 1 bar", "solid CaO from the Materials Project", "solid Ca₂Co₅O₁₀ (structure by analogy)"]}, "unpaired_electrons": {"+1": 3, "0": 2, "-1": 1, "-2": 0}, "capture_of_a_carrier": {"charge_before": -2, "captures": "hole", "zero_phonon_line_eV": 2.46, "relaxation_energy_eV": 0.69, "mean_phonon_energy_meV": 72, "huang_rhys_factor": null, "classical_barrier_to_nonradiative_capture_eV": null, "emission_peak_if_radiative_eV": 1.76, "emission_width_at_300_K_eV": 0.56}}, "structure": {"cell": {"a": 7.314, "b": 10.228, "c": 7.479}, "sites": [["Ca", "4a", 0, 0, 0], ["Ca", "4c", 0.25, 0.25, 0.25], ["Sb", "4b", 0, 0, 0.5], ["Sb", "4d", 0.25, 0.25, 0.75], ["O", "4e", 0, 0.25, 0.8472], ["O", "8h", 0, 0.0938, 0.2713], ["O", "16j", 0.2086, 0.1182, 0.5634]], "relaxed_in": "r²SCAN", "starting_structure": "a calculated one from the Materials Project"}, "ground_state": {"method": "r²SCAN", "program": "our DFT code", "energy_above_hull_meV_per_atom": 0, "magnetic_order": "none"}, "notes_on_the_results": {"notes": ["Charges from +4 to −4 were calculated, in a supercell of 88 atoms whose images lie 10.5 Å apart. There, at one mean-value k-point, away from Γ, VASP relaxed 43 defect structures with PBEsol, and then, with r²SCAN, the best at each charge that the defect held. A relaxation stops, often at its first step in the second functional, once it is predicted to gain under 4 meV more in the first or 8 meV in the second, and that gain is counted. One that runs out of steps may have up to 50 meV left. The size correction (after Kumagai and Oba) uses a static permittivity of 12 to 21 by axis. Of two sites it is on the one that is lowest at a charge of −2, by 1.32 eV in PBEsol. Its other charges were started only there, and on another site its levels may differ.", "Aligned by the mean electrostatic potential, HSE06's valence-band top lies 0.84 eV below r²SCAN's, and its conduction-band bottom 0.29 eV above r²SCAN's, whose gap is 2.65 eV with the supercell's settings. These values leave out spin–orbit coupling, which hardly changes the ground state's gap. Unless it is said below, a deep level stays put while those edges move, so its depth changes by that edge's shift.", "The formation energies and levels are from single points in our DFT code with r²SCAN, at the same k-point, on the structures that VASP relaxed: the perfect cell's and the defect's at charges of +4, +3, +2, +1, 0, −1, −2 and −3. The elements' energies are our DFT code's too, as the chemical potentials are. The structures, the spins, the orbitals that decide which states count and the relaxation that follows a capture are VASP's. So are r²SCAN's own gap and band edges above, and the energy by which the perfect crystal traps a carrier, which therefore compares only roughly with the energies here.", "At a charge of −2, it has 6 O at 1.92 Å, where Sb had 6 O at 1.97 Å. At a charge of −1, with one unpaired electron and 79% of the atoms' spin on one Co, it has 6 O at 1.87 to 1.92 Å, where Sb had 6 O at 1.97 Å. At a charge of 0, with two unpaired electrons and 77% of the atoms' spin on one Co, it has 6 O at 1.85 to 1.88 Å, where Sb had 6 O at 1.97 Å. At a charge of +1, with three unpaired electrons and 49% of the atoms' spin on one Co, it has 6 O at 1.84 to 1.86 Å, where Sb had 6 O at 1.97 Å.", "At a charge of +2 it or the atoms near it can rearrange, but the best such structure that was found misses being stable by 0.19 eV where it comes nearest: it has 6 O at 1.76 to 2.02 Å, where Sb had 6 O at 1.97 Å, and lies 0.3 Å off the site, and one O atom has moved 1.3 Å off its site, and two O have formed a bond of 1.47 Å.", "At a charge of −2 the defect can capture a hole from the valence-band top, which frees 2.46 eV. The atoms then move, by 1.4 amu^½ Å in mass-weighted distance, and give 0.69 eV to phonons, so the emission peaks at 1.76 eV. Of that relaxation, 0.37 eV is the correction for the cell's size, mostly for the ions' polarisation beyond it. The motion and its forces are only those within the cell. By the forces that set off that motion, the phonons' mean energy is 72 meV. That makes the band 0.52 eV wide at half its height in the cold, and 0.56 eV at 300 K. The classical barrier to capture and the Huang–Rhys factor are too sensitive to the small forces that were left on the initial structure to be given. Any error in HSE06's gap passes into these energies. Stiff modes rule the phonons' mean energy, so a Huang–Rhys factor made from it would be a lower bound. This isn't the light of a transition within Co's own d or f shells, which wasn't calculated. The hole is taken from its band's edge, though by this method it first traps itself in this crystal, by 0.66 eV, which would lower the zero-phonon line by as much. In our tests in GaN, this method's emission peaks were 0.15 to 0.9 eV too low.", "Where Co has a partly filled d or f shell, its levels are less sure, since r²SCAN misplaces such a shell. At a charge of +4 a state with four unpaired electrons lay lowest in PBEsol, but had some of its charge in a band. So the one that was kept, with no unpaired electrons, may be an excited state, and that charge more stable than it seems. At a charge of −3 a state with one unpaired electron lay lowest in PBEsol, but had some of its charge in a band. So the one that was kept, with three unpaired electrons, may be an excited state, and that charge more stable than it seems.", "With the Fermi level at the valence-band top, the formation energy is 2.61 eV at a charge of +4. By these runs that charge is never stable, and in a larger cell the defect may not keep it.", "O₂ is taken as no richer than at 1000 K and 1 bar, and all else is at 0 K. With the Fermi level less than 0.92 eV below the conduction-band bottom its energy is below zero, so it would form until it had pushed the Fermi level back.", "At a charge of +3, where it isn't stable, the last carriers may be the band's own, which only so small a cell holds near the defect. Only the nearest neighbours are listed, so longer bonds may be left out. HSE06 often makes so wide a gap too narrow, by a few tenths of an eV or, in the widest, by over 2 eV, so levels may lie further from one edge or both than is given, and one just inside the true gap may be missed. The edges' error also passes into the formation energies of charged states, and of those with a shallow or localised carrier.", "The remaining notes are on the crystal's structure and ground state.", "Only estimates put some other structures of this formula higher, so one may still be lower. They rest partly on a stored DFT result in our DFT code's r²SCAN+rVV10, shifted by a fit to the scale of our DFT code's r²SCAN, and partly on structures that a learned potential relaxed, and DFT didn't."]}, "run_times": {"this_property": ["Our DFT code, r²SCAN single point, 10 runs: from 6 s (22 atoms, 45 k-points) to 3.4 min (88 atoms, 1 k-point, spin-polarised, charged cell) on 4 vCPUs (Intel Xeon), summing to 18 min.", "Our DFT code, HSE06 single point with band energies (22 atoms, 45 k-points, bands at 2 k-points): 1.9 min on 16 vCPUs (AMD EPYC).", "Our DFT code, r²SCAN single point with band energies (22 atoms, 4×4×4 k-mesh, bands at 4 k-points): 14 s on 4 vCPUs (Intel Xeon 6975P-C).", "Our DFT code, r²SCAN DFPT Γ-point phonons, permittivity and Born charges with their ground state (22 atoms, 45 k-points, further k-points of its own for the field's response): 55 s on 16 vCPUs (AMD EPYC).", "pydefect, finite-size charge corrections, 52 runs: 2 to 3 s each on 4 vCPUs, summing to 2.0 min.", "Its runs, timed or not, include those on the perfect crystal, and any on an element, but not those behind its hull of competing phases."]}}